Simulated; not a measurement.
{"formula": "CsEu(BH4)3", "space_group": "P2_12_12", "property": "refractive index and optical absorption", "method": {"name": "r²SCAN by independent particles, moved to HSE06's gap, without excitons, local fields, phonons or spin–orbit coupling", "program": "dft", "known_error": "We have no test on magnets, and in our tests on 54 other crystals with direct gaps over 1.2 eV, it missed the refractive index measured below the gap by 3% on average."}, "notes": ["The onsets share the error of HSE06's gap. In our tests on three rock-salt chalcogenides of divalent europium, HSE06's gap was 1 to 1.5 eV narrower than the measured one, and we have no test on its other compounds.", "The remaining notes are on the crystal's structure and ground state.", "r²SCAN can make the volume of a compound of divalent Eu 5% too small.", "r²SCAN puts europium's filled 4f states too high, so the real gap may be much wider than r²SCAN's.", "r²SCAN can choose the wrong magnetic order, or give one to a crystal that really has none."], "caution": "Some of these results are doubtful; see the notes after them.", "values": {"refractive_index_at_long_wavelengths": 1.63, "electronic_permittivity": 2.67, "refractive_index_at_589_nm": 1.66, "refractive_index_at_589_nm_by_polarisation": {"along a": 1.66, "along b": 1.67, "along c": 1.66}, "birefringence_at_long_wavelengths": 0.008, "birefringence_at_589_nm": 0.009, "abbe_number": 27, "onset_of_direct_absorption_at_1_per_μm_eV": 3.47, "onset_above_band_gap_eV": 0.07, "onset_of_direct_absorption_at_10_per_μm_eV": 4.46, "direct_absorption_at_589_nm_per_μm": 0, "efficiency_of_an_ideal_solar_cell_0.5_μm_thick_by_direct_absorption_percent": 1.3}, "structure": {"cell": {"a": 7.811, "b": 8.139, "c": 6.028}, "sites": [["Cs", "2a", 0, 0, 0.0475], ["Eu", "2b", 0, 0.5, 0.4831], ["B", "2b", 0, 0.5, 0.9838], ["B", "4c", 0.19, 0.8121, 0.5653], ["H", "4c", 0.0741, 0.602, 0.0982], ["H", "4c", 0.1062, 0.4292, 0.8691], ["H", "4c", 0.0625, 0.7682, 0.6642], ["H", "4c", 0.1839, 0.2777, 0.323], ["H", "4c", 0.2019, 0.745, 0.3845], ["H", "4c", 0.1799, 0.9608, 0.5391]], "relaxed_in": "r²SCAN", "starting_structure": "a guess, made by putting other elements into another crystal's structure, and relaxing or resizing it with learned potentials"}, "ground_state": {"method": "r²SCAN", "program": "dft", "energy_above_hull_meV_per_atom": 0, "magnetic_order": "ferromagnetic", "kind_of_order_is_decided_in_this_method": false}, "notes_on_the_results": {"notes": ["Every transition is moved up by 2.06 eV, which makes the least direct gap 3.41 eV, as in HSE06. That is also its band gap, to within 0.02 eV.", "The transition across r²SCAN's least direct gap, at Γ, is weak: its Kane energy 2|p|²/m is 0.14 eV, as a mean over polarisations (0.10 along a, 0.12 along b and 0.21 along c). That is summed over the 7 transitions within about 0.03 eV of the lowest. No transition at that point up to 3.0 eV higher has a mean Kane energy of 1 eV.", "The polarisations' onsets lie close together: their spread, from where one reaches 1 per μm to where all do, is 0.04 eV.", "Up to 10 eV, the mean ε₂, smoothed by 0.1 eV, has peaks of 0.74 at 4.5 eV and 0.28 at 6.1 eV.", "The shift exceeds the gap that it corrects, so the strength of the absorption near the edge is uncertain. Where that absorption is strong, the index is uncertain too, even at long wavelengths. In a magnet one shift for all transitions is crude, and those within an ion's own shell, which colour many such crystals, are missing. r²SCAN misplaces the f levels of Eu, so the transitions from or to them are unreliable.", "The remaining notes are on the crystal's structure and ground state.", "The magnetic order is undecided, since the lowest states are too close to rank with confidence.", "The gap depends on the order: in r²SCAN and on the same k-points, another state, with opposed spins and no net moment, has a gap that is 0.17 eV wider."]}, "run_times": {"this_property": ["HSE06 single point with band energies (34 atoms, 24 k-points, bands at 5 k-points, spin-polarised): 44 s on 16 vCPUs (AMD EPYC).", "r²SCAN single point with independent-particle optics (34 atoms, 128 k-points, 167 bands, k·p interpolation between the k-points, spin-polarised): 87 s on 16 vCPUs (AMD EPYC).", "r²SCAN single point with independent-particle optics (34 atoms, 128 k-points, 1 k-point for the optics, 66 empty bands, spin-polarised): 55 s on 16 vCPUs (AMD EPYC).", "Together these used 50 vCPU-minutes."]}}